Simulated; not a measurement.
{"material": "GaN with Zn on 8.33% of the cation sites and Ti on 8.33% of the cation sites, as a (0001) film at +2% biaxial strain", "wanted": "its permittivity, stiffness and piezoelectric constants", "series": ["GaN with 4 X on cation sites and 4 Ti on cation sites, in a cell of 48 formula units, as a film at +2% strain: the element X changes", "GaN with 4 Zn on cation sites and 4 Ti on cation sites, in a cell of 48 formula units, as a film: the strain changes", "GaN with 4 Zn on cation sites and 4 X on cation sites, in a cell of 48 formula units, as a film at +2% strain: the element X changes", "GaN with n Zn on cation sites and n Ti on cation sites, in a cell of 48 formula units, as a film at +2% strain: the number n changes"], "method": "Plane-wave PAW DFT in our DFT code, at 0 K, in a neutral periodic cell of 48 formula units, Ga40Zn4Ti4N48, with a smooth cutoff centred at 570 eV (510 in HSE06). Structures were searched with the learned potential PET-MAD, and relaxed on the forces of r²SCAN+rVV10. The cations are in one fixed quasi-random arrangement. The film is a bulk cell with no surfaces, whose plane is held at this strain from the same composition's stress-free wurtzite phase (positive is tensile). Its height is free. Values in r²SCAN, PBEsol and LDA are each relaxed again in that functional, on its own lattice. Gaps are between the last filled and the first empty level on four k-points that include Γ, after a search for lower electronic states, and HSE06's are on the r²SCAN+rVV10 structures. Optical permittivities and Born charges are by perturbation theory, on k-points that our DFT code refines. The ions' harmonic response, the stiffness and the Berry phases are by finite differences on a shifted 2×2×2 k-mesh.", "definitions": "Permittivities are relative and at fixed strain, stiffnesses are at fixed field, and piezoelectric constants are the proper ones. All are those of one domain, with no part from moving walls, hopping defects or a change of phase. Axis 3 is c, from a cation to the anion that it bonds along c, and the tensors are averaged about it. d33f = e33/C33 and e31f = e31 − e33·C13/C33 are a clamped film's, kt² = e33²/(e33² + ε₀·ε33·C33), and the sound speed is the longitudinal one at open circuit. Stiffnesses are the slopes of the stress in the strained state, and C13 is that of σ3. The effective polar frequency is that at which one vibration with all the Born charges' strength would give the ions' part of the permittivity. The shifts are means along axis 3, for a field or a strain along it, and linearity is tested only there. Coordinations are Hoppe's effective ones.", "known_errors": ["Mean errors of r²SCAN+rVV10 against measurements at room temperature, with marks that were set beforehand: undoped wurtzites' stiffness, 5% on 15 values (mark 10%); undoped wurtzites' piezoelectric constants, 17% on 6 values (mark 20%); undoped wurtzites' static permittivity, 8% on 5 values (mark 15%); d33 in wurtzite alloys other than AlScN, 57% on 4 values (mark 30%), which misses; their gain in d33, 37% on 6 changes with doping (mark 50%); wurtzites' optical permittivity, 12% on 11 values (mark 10%) and 37% on 5 changes with doping (mark 50%), which misses.", "For GaN alone, the sizes were off by these amounts: static permittivity +0 to +1% (2 values); stiffness −2 to +5% (5 values); optical permittivity +1% (1 value).", "Most alloys' measured values are films' or resonators', and laboratories differ by up to about half, so that error may not all be the method's. Strained films, GaN's piezoelectric constants and hosts other than AlN, GaN and ZnO weren't checked against measurements.", "Against denser k-meshes, in three alloys, the semilocal permittivities, stiffnesses and e33 moved by 0.2% at most, and the shears' e by under 2%.", "In 8 polar cells VASP, along our DFT code's patterns of shifts, differed on average by 12.6% in the ions' part of ε33, 1.2% in e33 and 0.3% in C33.", "In 12 nitride alloys, the standard deviation between two or three quasi-random arrangements was 0 to 8% in e33, 1 to 12% in d33f and 0 to 5% in ε33."], "phases": {"wurtzite": {"static_permittivity_33": {"r²SCAN+rVV10": 12.8, "r²SCAN": 12.87, "PBEsol": 13.73, "LDA": 13.22}, "static_permittivity_11": {"r²SCAN+rVV10": 11.09, "r²SCAN": 11.2, "PBEsol": 11.8, "LDA": 11.36}, "optical_permittivity_33": {"r²SCAN+rVV10": 6.12, "r²SCAN": 6.1, "PBEsol": 6.74, "LDA": 6.56}, "optical_permittivity_11": {"r²SCAN+rVV10": 5.91, "r²SCAN": 5.9, "PBEsol": 6.46, "LDA": 6.29}, "e33_C_per_m2": {"r²SCAN+rVV10": 1.24, "r²SCAN": 1.16, "PBEsol": 1.21, "LDA": 1.29}, "e31_C_per_m2": {"r²SCAN+rVV10": -0.22, "r²SCAN": -0.17, "PBEsol": -0.21, "LDA": -0.26}, "e15_C_per_m2": {"r²SCAN+rVV10": -0.15, "r²SCAN": -0.12, "PBEsol": -0.14, "LDA": -0.17}, "d33f_pm_per_V": {"r²SCAN+rVV10": 3.95, "r²SCAN": 3.71, "PBEsol": 4.06, "LDA": 4.05}, "e31f_C_per_m2": {"r²SCAN+rVV10": -0.6, "r²SCAN": -0.52, "PBEsol": -0.59, "LDA": -0.66}, "thickness_coupling_kt2_percent": {"r²SCAN+rVV10": 4.2, "r²SCAN": 3.6, "PBEsol": 3.9, "LDA": 4.3}, "C33_GPa": {"r²SCAN+rVV10": 315, "r²SCAN": 313, "PBEsol": 298, "LDA": 319}, "C11_GPa": {"r²SCAN+rVV10": 308, "r²SCAN": 304, "PBEsol": 291, "LDA": 310}, "C12_GPa": {"r²SCAN+rVV10": 112, "r²SCAN": 107, "PBEsol": 105, "LDA": 114}, "C13_GPa": {"r²SCAN+rVV10": 98, "r²SCAN": 94, "PBEsol": 93, "LDA": 101}, "C44_GPa": {"r²SCAN+rVV10": 91, "r²SCAN": 92, "PBEsol": 85, "LDA": 89}, "sound_speed_along_c_km_per_s": {"r²SCAN+rVV10": 7.56, "r²SCAN": 7.54, "PBEsol": 7.36, "LDA": 7.51}, "gap_eV": {"r²SCAN+rVV10": 1.94, "r²SCAN": 1.95, "PBEsol": 1.62, "LDA": 1.63, "HSE06": 2.85}, "lattice_constants_A": {"r²SCAN+rVV10": [3.26, 5.112], "r²SCAN": [3.267, 5.125], "PBEsol": [3.263, 5.12], "LDA": [3.233, 5.074]}, "what_explains_them_in_r²SCAN+rVV10": {"c_over_a": 1.568, "mean_u": 0.3837, "least_and_most_buckling_of_a_column_A": [0.55, 0.63], "volume_per_cation_site_A3": 23.52, "density_g_per_cm3": 5.758, "by_element": {"Ga": {"coordination": 4.0, "bond_A": 1.962, "bader_charge_e": 1.66, "born_charge_11_33_e": [2.71, 2.84], "shift_against_N_pm_per_MV_per_cm": 0.29, "shift_against_N_pm_per_percent_of_strain": 0.99}, "Zn": {"coordination": 4.0, "bond_A": 2.047, "bader_charge_e": 1.12, "born_charge_11_33_e": [1.95, 2.17], "shift_against_N_pm_per_MV_per_cm": 0.31, "shift_against_N_pm_per_percent_of_strain": 1.08}, "Ti": {"coordination": 3.9, "bond_A": 1.942, "bader_charge_e": 2.05, "born_charge_11_33_e": [3.44, 4.16], "shift_against_N_pm_per_MV_per_cm": 0.33, "shift_against_N_pm_per_percent_of_strain": 1.75}, "N": {"coordination": 3.9, "bond_A": 1.967, "bader_charge_e": -1.65, "born_charge_11_33_e": [-2.71, -2.89]}}, "mean_stress_in_the_plane_GPa": 7.7, "effective_polar_frequency_11_33_per_cm": [513, 482], "ions'_part_of_the_permittivity_33": {"linear": 6.68, "between fields of ±1 MV/cm": 6.69}, "with_the_ions_clamped": {"e33_C_per_m2": -0.87, "C33_GPa": 410}, "ions'_part_of_e33_C_per_m2": {"linear": 2.12, "between strains of ±0.5%": 2.12}}}}, "changes": {"from": "GaN with Zn on 8.33% of the cation sites and Ti on 8.33% of the cation sites, as a (0001) film at 0% biaxial strain", "the wurtzite phase's static permittivity along c": {"r²SCAN+rVV10": 0.54, "r²SCAN": 0.49, "PBEsol": 0.61, "LDA": 0.6, "methods_agree_on_the_sign": "yes"}, "the wurtzite phase's e33, in C/m²": {"r²SCAN+rVV10": 0.34, "r²SCAN": 0.33, "PBEsol": 0.34, "LDA": 0.34, "methods_agree_on_the_sign": "yes"}, "the wurtzite phase's d33 with its plane clamped, in pm/V": {"r²SCAN+rVV10": 1.41, "r²SCAN": 1.37, "PBEsol": 1.49, "LDA": 1.43, "methods_agree_on_the_sign": "yes"}, "the wurtzite phase's thickness coupling kt², in %": {"r²SCAN+rVV10": 2.1, "r²SCAN": 1.9, "PBEsol": 2.0, "LDA": 2.1, "methods_agree_on_the_sign": "yes"}, "the wurtzite phase's C33, in GPa": {"r²SCAN+rVV10": -41, "r²SCAN": -40, "PBEsol": -40, "LDA": -42, "methods_agree_on_the_sign": "yes"}}, "r²SCAN+rVV10_structure_of_the_wurtzite_phase": {"cell_A": [[9.779, 0.0, 0.0], [0.0, 11.291, 0.0], [0.0, 0.0, 10.224]], "fractional_positions": {"Ga": "0.9989 0.9987 0.9988; 0.1674 0.2483 0.9985; 0.0023 0.1646 0.2511; 0.1656 0.4119 0.2515; 0.0010 0.9989 0.5022; 0.1679 0.2456 0.5030; 0.9995 0.1663 0.7506; 0.1659 0.4145 0.7489; 0.0017 0.5003 0.9965; 0.1665 0.7513 0.9961; 0.0002 0.6679 0.2530; 0.1662 0.9208 0.2527; 0.9997 0.5010 0.5036; 0.1621 0.7555 0.5037; 0.0008 0.6680 0.7497; 0.1674 0.9177 0.7507; 0.3345 0.9989 0.9980; 0.5009 0.2503 0.9981; 0.3334 0.1661 0.2517; 0.4985 0.4107 0.2514; 0.4991 0.2450 0.5043; 0.3351 0.1635 0.7506; 0.3337 0.4994 0.9973; 0.4984 0.7517 0.9930; 0.5015 0.9245 0.2530; 0.5018 0.7565 0.5026; 0.4990 0.9173 0.7509; 0.8317 0.2484 0.9966; 0.6645 0.1636 0.2513; 0.6664 0.9990 0.5023; 0.8334 0.2456 0.5021; 0.6650 0.1662 0.7517; 0.8326 0.4168 0.7504; 0.6638 0.4993 0.9932; 0.8348 0.7521 0.9963; 0.8324 0.9219 0.2522; 0.6677 0.4993 0.5034; 0.8360 0.7528 0.5024; 0.6672 0.6676 0.7487; 0.8338 0.9176 0.7518", "Zn": "0.3327 0.0006 0.5027; 0.5011 0.4141 0.7491; 0.3334 0.6692 0.7501; 0.6667 0.0001 0.9983", "Ti": "0.3317 0.6677 0.2431; 0.3325 0.4993 0.4991; 0.8347 0.4149 0.2467; 0.6681 0.6682 0.2469", "N": "0.9994 0.0008 0.1907; 0.1658 0.2497 0.1905; 0.0000 0.1663 0.4413; 0.1647 0.4166 0.4426; 0.9996 0.0017 0.6922; 0.1660 0.2487 0.6930; 0.9995 0.1670 0.9425; 0.1671 0.4163 0.9417; 0.9999 0.4993 0.1927; 0.1657 0.7497 0.1932; 0.9990 0.6650 0.4416; 0.1598 0.9145 0.4390; 0.9997 0.4994 0.6927; 0.1603 0.7533 0.6909; 0.0006 0.6654 0.9431; 0.1657 0.9166 0.9438; 0.3329 0.0002 0.1910; 0.5006 0.2490 0.1915; 0.3328 0.1738 0.4387; 0.5021 0.4172 0.4424; 0.3323 0.9988 0.6989; 0.4996 0.2432 0.6909; 0.3335 0.1671 0.9433; 0.4981 0.4181 0.9493; 0.3318 0.4996 0.1982; 0.5011 0.7496 0.1945; 0.3327 0.6682 0.4335; 0.5059 0.9150 0.4397; 0.3252 0.4969 0.6779; 0.5067 0.7517 0.6889; 0.3322 0.6651 0.9531; 0.4948 0.9131 0.9411; 0.6679 0.0009 0.1966; 0.8341 0.2516 0.1933; 0.6676 0.1668 0.4418; 0.8347 0.4155 0.4347; 0.6683 0.0000 0.6926; 0.8338 0.2513 0.6915; 0.6669 0.1737 0.9405; 0.8340 0.4180 0.9444; 0.6674 0.5001 0.1942; 0.8332 0.7500 0.1929; 0.6690 0.6658 0.4335; 0.8344 0.9166 0.4426; 0.6739 0.5035 0.6896; 0.8340 0.7501 0.6915; 0.6671 0.6667 0.9441; 0.8398 0.9132 0.9402"}}, "run_times": ["one phase's search with PET-MAD, and its r²SCAN+rVV10 relaxations in our DFT code (96 atoms): 126 s on 4 vCPUs (AMD EPYC).", "one phase's search with PET-MAD, and its r²SCAN+rVV10 relaxations in our DFT code (96 atoms): 123 s on 8 vCPUs (AMD EPYC).", "one phase's r²SCAN+rVV10 relaxations in our DFT code as a clamped film, with starts and steps from PET-MAD (96 atoms): 175 s on 8 vCPUs (Intel Xeon).", "r²SCAN+rVV10 relaxations and responses to fields and strains, for 1 phase, in our DFT code (96 atoms): 121 s on one H100.", "the phases relaxed again in r²SCAN, in our DFT code, with steps from PET-MAD (96 atoms): 127 s on 8 vCPUs (AMD EPYC).", "r²SCAN relaxations and responses to fields and strains, for 1 phase, in our DFT code (96 atoms): 78 s on one H100.", "the phases relaxed again in PBEsol, in our DFT code, with steps from PET-MAD (96 atoms): 106 s on 8 vCPUs (AMD EPYC).", "PBEsol relaxations and responses to fields and strains, for 1 phase, in our DFT code (96 atoms): 71 s on one H100.", "the phases relaxed again in LDA, in our DFT code, with steps from PET-MAD (96 atoms): 48 s on 8 vCPUs (AMD EPYC).", "LDA relaxations and responses to fields and strains, for 1 phase, in our DFT code (96 atoms): 58 s on one H100.", "HSE06 single points in our DFT code, with a search for lower electronic states (96 atoms): 13 s on one H100."]}